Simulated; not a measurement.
{"series": "Reduction of M(IV) with only water's ligands, at a net charge of +3, to M(III), with no proton", "what_changes": "the element M", "about": "These values are gathered from the members' own records, and the series may have further members that aren't given here. A pair of members is compared in the methods that have both. The methods disagree on it if two put it in opposite orders, each by more than any stated margin, and it's otherwise too close to tell if one is within that margin. Signs are counted likewise. A percentage is null where the mean size is within the margin. Agreement between methods doesn't show that they're right.", "quantities": [{"quantity": "standard potential against the hydrogen electrode, in V, with 12 outer waters", "methods_and_checks": ["Single points in def2-TZVPD and SMD water, with any CCSD(T) in a local approximation (DLPNO) and near its basis limit, on B3LYP-D4's structures and vibrations of the lowest forms that a learned potential proposed, at 25 °C. Any CCSD(T) has ωB97M-V's outer waters. All methods share their arrangements, which scatter by about 6 kJ/mol a solute, so small differences between members may be chance. Against 76 potentials that were measured, or follow from measured constants, ωB97M-V's values with 12 outer waters were 0.20 V off on average (34% of their mean size), with a mean error of +0.12. The other methods' average misses were: PBE0-D3(BJ) 0.19, r²SCAN-D4 0.31, CCSD(T) 0.08 (on 12). Between like-charged cases that differ only in the ion or the ligand, the 104 changes were off by 35% of their measured mean size, and 96% of the 83 of 0.2 V or more had the right sign. Within one oxidation state, the 46 changes were off by 14% of their measured mean size, and 100% of the 35 of 0.2 V or more had the right sign. The check of ωB97M-V, whose marks were 0.3 V, 50% and 85%, was passed."], "members": [{"member": "Ti", "note": "[Ti(OH)(H₂O)₅]³⁺ + e⁻ ⇌ [Ti(OH)(H₂O)₅]²⁺.", "ωB97M-V": 0.47, "PBE0-D3(BJ)": 0.34, "r²SCAN-D4": -0.2}, {"member": "Ce", "note": "[Ce(OH)(H₂O)₇]³⁺ + H₂O + e⁻ ⇌ [Ce(OH)(H₂O)₈]²⁺.", "ωB97M-V": 1.57, "PBE0-D3(BJ)": 1.61, "r²SCAN-D4": 0.73}], "agreement": {"margin": 0.05, "all methods": {"on_each_member's_sign": {"agree": 1, "disagree": 1}, "on_each_pair's_order": {"agree": 1, "disagree": 0}}, "PBE0-D3(BJ) against ωB97M-V": {"on_each_member's_sign": {"agree": 2, "disagree": 0}, "on_each_pair's_order": {"agree": 1, "disagree": 0}, "mean_difference": -0.045, "mean_absolute_difference_as_percent_of_the_mean_size": 8.3, "mean_absolute_difference_in_changes_between_members_as_percent_of_their_mean_size": 15.5}, "r²SCAN-D4 against ωB97M-V": {"on_each_member's_sign": {"agree": 1, "disagree": 1}, "on_each_pair's_order": {"agree": 1, "disagree": 0}, "mean_difference": -0.755, "mean_absolute_difference_as_percent_of_the_mean_size": 74.0, "mean_absolute_difference_in_changes_between_members_as_percent_of_their_mean_size": 15.5}}}, {"quantity": "standard potential against the hydrogen electrode, in V, with no outer waters", "methods_and_checks": ["Single points in def2-TZVPD and SMD water, with any CCSD(T) in a local approximation (DLPNO) and near its basis limit, on B3LYP-D4's structures and vibrations of the lowest forms that a learned potential proposed, at 25 °C. Each species' form was chosen by ωB97M-V, allowing for outer waters, and so needn't be its lowest without them, or in another method. Against 76 potentials that were measured, or follow from measured constants, ωB97M-V's values with no outer waters were 0.47 V off on average (83% of their mean size), with a mean error of +0.43. The other methods' average misses were: PBE0-D3(BJ) 0.36, r²SCAN-D4 0.27, LC-ωPBE-D3(BJ) 0.44, CCSD(T) 0.29 (on 12). Between like-charged cases that differ only in the ion or the ligand, the 104 changes were off by 29% of their measured mean size, and 99% of the 83 of 0.2 V or more had the right sign. Within one oxidation state, the 46 changes were off by 18% of their measured mean size, and 100% of the 35 of 0.2 V or more had the right sign. The check of ωB97M-V, whose marks were 0.3 V, 50% and 85%, was missed."], "members": [{"member": "Ti", "note": "[Ti(OH)(H₂O)₅]³⁺ + e⁻ ⇌ [Ti(OH)(H₂O)₅]²⁺.", "ωB97M-V": 1.45, "PBE0-D3(BJ)": 1.18, "r²SCAN-D4": 0.72, "LC-ωPBE-D3(BJ)": 1.37}, {"member": "Ce", "note": "[Ce(OH)(H₂O)₇]³⁺ + e⁻ ⇌ [Ce(OH)(H₂O)₇]²⁺.", "ωB97M-V": 1.82, "PBE0-D3(BJ)": 1.68, "r²SCAN-D4": 0.79, "LC-ωPBE-D3(BJ)": 2.05}], "agreement": {"margin": 0.05, "all methods": {"on_each_member's_sign": {"agree": 2, "disagree": 0}, "on_each_pair's_order": {"agree": 1, "disagree": 0}}, "PBE0-D3(BJ) against ωB97M-V": {"on_each_member's_sign": {"agree": 2, "disagree": 0}, "on_each_pair's_order": {"agree": 1, "disagree": 0}, "mean_difference": -0.205, "mean_absolute_difference_as_percent_of_the_mean_size": 12.5, "mean_absolute_difference_in_changes_between_members_as_percent_of_their_mean_size": 35.1}, "r²SCAN-D4 against ωB97M-V": {"on_each_member's_sign": {"agree": 2, "disagree": 0}, "on_each_pair's_order": {"agree": 1, "disagree": 0}, "mean_difference": -0.88, "mean_absolute_difference_as_percent_of_the_mean_size": 53.8, "mean_absolute_difference_in_changes_between_members_as_percent_of_their_mean_size": 81.1}, "LC-ωPBE-D3(BJ) against ωB97M-V": {"on_each_member's_sign": {"agree": 2, "disagree": 0}, "on_each_pair's_order": {"agree": 1, "disagree": 0}, "mean_difference": 0.075, "mean_absolute_difference_as_percent_of_the_mean_size": 9.5, "mean_absolute_difference_in_changes_between_members_as_percent_of_their_mean_size": 83.8}}}]}